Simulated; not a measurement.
{"formula": "Yb2MnH6", "space_group": "Fm-3m", "property": "magnetic ground state among collinear orders", "method": {"name": "r²SCAN", "program": "dft", "known_error": "On compounds of Ce, Yb and the actinides in our tests, it told rightly whether a magnet has a net moment or is an antiferromagnet in 29 of 41, and gave moments to 30 of 43 that have no magnetic order. Its competing phases and elements may have used any of our builds. Put on one zero, their energies agreed within 0.13 meV per atom in nine of ten, but about one magnetic run in fifty ended in another state."}, "notes": ["The moments are spins alone, and a site's is that within a sphere whose radius is about 0.4 of its atom's shortest bond.", "The values with spin–orbit coupling rest on a further run, with no atom moved and the spins started along c. All the others leave it out.", "r²SCAN binds trivalent Yb too weakly, by about 0.6 eV for each Yb atom beyond its usual error, and divalent YbCl₂ by 0.4, in our tests against measurement. It also puts Yb's filled 4f levels too high, which narrows the gap of a compound of divalent Yb or closes it.", "r²SCAN can give a metal moments that are too large, or that the real one lacks, and can choose the wrong order."], "caution": "Some of these results are doubtful; see the notes after them.", "structure": {"cell": {"a": 6.882}, "sites": [["Yb", "8c", 0.25, 0.25, 0.25], ["Mn", "4a", 0, 0, 0], ["H", "24e", 0.2399, 0, 0]], "relaxed_in": "r²SCAN", "starting_structure": "a calculated one from the Alexandria database"}, "values": {"magnetic_order": "ferromagnetic", "kind_of_order_is_decided_in_this_method": false, "net_moment_μB_per_formula_unit": 1.0, "magnetisation_T": 0.14, "site_moments_μB": {"Yb": 0.47, "Mn": 0.05}, "spin_polarisation_at_fermi_level_percent": -100, "whole_band_gap_of_the_insulating_spin_eV": 1.93, "with_spin_orbit": {"sizes_of_spin_moments_μB": {"Yb": 0.35}, "net_spin_moment_μB_per_formula_unit": 0.73}, "without_it_on_the_same_k_points": {"sizes_of_spin_moments_μB": {"Yb": 0.47}, "net_spin_moment_μB_per_formula_unit": 1.0}, "list_of_orders": [{"order": "parallel spins", "energy_meV_per_magnetic_atom": 0}, {"order": "spins opposed in 1/6 of the Yb–Yb pairs at 3.44 Å", "energy_meV_per_magnetic_atom": 1.2}, {"order": "spins opposed in half of the Yb–Yb pairs at 3.44 Å", "energy_meV_per_magnetic_atom": 5.4}, {"order": "spins opposed in 1/3 of the Yb–Yb pairs at 3.44 Å", "energy_meV_per_magnetic_atom": 5.5}, {"order": "spins opposed in all of the Yb–Yb pairs at 3.44 Å", "energy_meV_per_magnetic_atom": 60}]}, "ground_state": {"method": "r²SCAN", "program": "dft", "energy_above_hull_meV_per_atom": 0}, "notes_on_the_results": {"notes": ["By their coarse meshes of k-points, the list's energies can be several meV off.", "The polarisation is averaged over about 0.1 eV, and is negative since it favours the minority spin.", "The magnetic order is undecided, since the lowest states are too close to rank with confidence. One of them has opposed spins and no net moment, and the values are for another.", "This is the lowest state found from 12 collinear starts. The list's distances and energies, per Yb, are from rougher runs with fewer k-points, on the structure relaxed from parallel spins. With the full k-points, and relaxed only where that promised a gain, the best other state lies 1.1 meV per Yb higher. The list leaves out further states, from +48 up.", "It is a half-metal, with its gap in the majority spin."]}}